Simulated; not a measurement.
{"formula": "Cs2MgBr4", "space_group": "I4/mmm", "property": "Bader charges", "method": {"name": "r²SCAN+rVV10, with Bader's analysis of the density", "program": "our DFT code", "known_error": "In our tests on over 100 crystals, our DFT code's and VASP's mean charges of an element differed by 0.01 e in the median, and by about 0.3 e at most, in perchlorates, where our DFT code's match a calculation with all the electrons."}, "notes": ["A Bader charge is not an oxidation state: in a salt it's usually smaller, and in an alloy it also counts how the atoms share the space.", "Our own script averages the atoms' charges, and gives any maximum of the density on a bond between two like atoms of a non-metal or metalloid to those atoms.", "The remaining notes are on the crystal's structure and ground state.", "The gap of a halide in r²SCAN+rVV10 is typically 25 to 35% too narrow, by our tests."], "values": {"mean_charges_e": {"Cs": 0.85, "Mg": 1.72, "Br": -0.85}, "mean_basin_volumes_Å3": {"Cs": 38.7, "Mg": 6.0, "Br": 39.8}}, "structure": {"cell": {"a": 5.348, "c": 17.565}, "sites": [["Cs", "4e", 0, 0, 0.3566], ["Mg", "2a", 0, 0, 0], ["Br", "4c", 0, 0.5, 0], ["Br", "4e", 0, 0, 0.1523]], "relaxed_in": "r²SCAN+rVV10", "starting_structure": "a calculated one, made by putting other elements into a structure from the Materials Project or the Crystallography Open Database and relaxing it with the learned potential PET-OMat"}, "ground_state": {"method": "r²SCAN+rVV10", "program": "our DFT code", "energy_above_hull_meV_per_atom": 14, "magnetic_order": "none"}, "notes_on_the_results": {"notes": ["The basins leave out 3% of the cell, where the density is under 0.001 electrons per bohr³."]}, "run_times": {"this_property": ["Our DFT code, r²SCAN+rVV10 single point with Bader charges (7 atoms, 147 k-points): 18 s on 4 vCPUs (Intel Xeon)."]}}